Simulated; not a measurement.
{"formula": "BAs", "space_group": "F-43m", "property": "a dopant's or impurity's charge states, levels and formation energy", "of": {"defect": "interstitial Cl"}, "series": ["Guests between the atoms in BAs (F-43m)", "Cl between the atoms in different crystals"], "results": {"r²SCAN": {"method": {"name": "r²SCAN supercell at one k-point, searched from several starting structures in PBEsol, corrected for its size, and set against HSE06's band edges, with the energies of the states that are stable or nearly so from a larger supercell of 128 atoms at four k-points", "program": "VASP 6.6.1 for the supercells and the alignment of the band edges, and our DFT code for the host's permittivities, gap in HSE06 and competing phases, with our own scripts for the search, the relaxations and the size correction", "known_error": "As it's run here, against 10 measured levels of interstitials (all in Si or Ge), this method was 0.08 eV off on average, or 7% of the gap (18% at worst), where guessing mid-gap is 27% off. Any that it didn't find in the gap (2) count as at its edge. That passed our mark. The tests of the method as it's run here weren't blind: the calculation, and our rules for which values count, were refined after results on those cases had been seen, though nothing was fitted to them. Formation energies were checked only for 8 interstitial 3d metals in Si, and were 0.43 eV (16%) from measured ones on average, and mostly too low.", "formation_energies": "They are VASP's, all lowered by 0.06 eV, which is our DFT code's difference from it on single points at a charge of +1, each with its own elements. That is because VASP's PAW files here are lighter."}, "values": {"host_band_gap_in_HSE06_eV": 1.83, "stable_charges": [1, 0, -1], "transition_levels": [{"charges": "+1/0", "above_valence_band_eV": null, "below_conduction_band_eV": null}, {"charges": "0/-1", "above_valence_band_eV": null, "below_conduction_band_eV": null}], "formation_energy_with_fermi_level_at_valence_band_top_eV": {"+1": 6.95, "0": null, "-1": 9.25}, "formation_energy_with_fermi_level_in_mid_gap_eV": 7.86, "growth_for_these_energies": {"favours_the_defect": "most", "chemical_potentials_from_elements_at_0_K_eV": {"Cl": -1.41}, "in_equilibrium_with": ["the phases into which the crystal would decompose, in its place", "elemental As", "solid B₆As from the Materials Project", "solid BCl₃ from the Materials Project"]}, "unpaired_electrons": {"+1": 0, "0": 1, "-1": 0}}, "bader_charges": {"method": "Bader's partition of r²SCAN's density in our DFT code, on VASP's structures and spins, in units of e. They are usually much smaller than formal charges.", "by_the_cell's_charge": {"+1": {"guest": -0.8, "nearest_neighbours": [{"element": "B", "count": 1, "mean_charge": 0.57, "in_the_perfect_crystal": 0.21}, {"element": "As", "count": 1, "mean_charge": -0.06, "in_the_perfect_crystal": -0.21}]}, "0": {"guest": -0.73, "nearest_neighbours": [{"element": "B", "count": 1, "mean_charge": 0.5, "in_the_perfect_crystal": 0.21}]}, "−1": {"guest": -0.77, "nearest_neighbours": [{"element": "B", "count": 1, "mean_charge": 0.53, "in_the_perfect_crystal": 0.21}]}}}, "second_code": {"method": "Our DFT code repeated the stable states in r²SCAN as single points on VASP's structures and spins, with its own PAW files and its own energies of the elements. It then searched each for a lower electronic state, with the spin free and the atoms held. The structures, the band edges, any change in a larger supercell and any hydrogen-like estimate are taken from the first calculation, so those aren't checked.", "formation_energy_from_the_elements_in_mid_gap": {"VASP_eV": 6.51, "dft_eV": 6.45, "difference_as_percent": -0.9}, "search_by_charge": {"+1": "It found no state more than 0.05 eV lower.", "0": "It found no state more than 0.05 eV lower.", "−1": "It found no state more than 0.05 eV lower."}}}, "HSE06": {"method": {"name": "HSE06 supercell at one k-point, with the atoms relaxed from where r²SCAN left them after a search in PBEsol, and corrected for its size, with r²SCAN's changes of energy in a larger supercell of 128 atoms at four k-points", "program": "Our DFT code, after the semilocal runs in VASP 6.6.1, with our own scripts for the search, the relaxations and the size correction", "known_error": "As it's run here, against 9 measured levels of interstitials (all in Si or Ge), this method was 0.13 eV off on average, or 12% of the gap (28% at worst), where guessing mid-gap is 26% off. Any that it didn't find in the gap (2) count as at its edge. That missed our pass mark, since it lacked over a fifth of the levels. It gave no value for 1 more. The tests of the method as it's run here weren't blind: the calculation, and our rules for which values count, were refined after results on those cases had been seen, though nothing was fitted to them."}, "values": {"host_band_gap_eV": 1.83, "stable_charges": [1, 0, -1], "transition_levels": [{"charges": "+1/0", "above_valence_band_eV": 1.02, "below_conduction_band_eV": 0.81}, {"charges": "0/-1", "above_valence_band_eV": 1.29, "below_conduction_band_eV": 0.53}], "capture_of_a_carrier": {"check_of_the_relaxation_energy": {"method": "r²SCAN in VASP, on its own structures, corrected for each cell's size", "in_the_first_supercell_at_one_k_point_eV": 0.15, "in_128_atoms_with_four_k_points_eV": 0.13}, "charge_before": -1, "captures": "hole", "zero_phonon_line_eV": 1.29, "relaxation_energy_eV": 0.19, "mean_phonon_energy_meV": 47, "huang_rhys_factor": 3.9, "classical_barrier_to_nonradiative_capture_eV": 1.66, "emission_peak_if_radiative_eV": 1.11, "emission_width_at_300_K_eV": 0.26}}}, "DD-RSH-CAM": {"method": {"name": "DD-RSH-CAM supercell at one k-point, with the atoms relaxed from where r²SCAN left them after a search in PBEsol, and corrected for its size, with r²SCAN's changes of energy in a larger supercell of 128 atoms at four k-points", "program": "Our DFT code, after the semilocal runs in VASP 6.6.1, with our own scripts for the search, the relaxations and the size correction", "known_error": "As it's run here, against 9 measured levels of interstitials (all in Si or Ge), this method was 0.23 eV off on average, or 20% of the gap (54% at worst), and mostly too high, where guessing mid-gap is 26% off. Any that it didn't find in the gap (2) count as at its edge. That missed our pass mark, since it lacked over a fifth of the levels. It gave no value for 1 more. The tests of the method as it's run here weren't blind: the calculation, and our rules for which values count, were refined after results on those cases had been seen, though nothing was fitted to them."}, "values": {"host_band_gap_eV": 1.79, "stable_charges": [1, 0, -1], "transition_levels": [{"charges": "+1/0", "above_valence_band_eV": 1.03, "below_conduction_band_eV": 0.76}, {"charges": "0/-1", "above_valence_band_eV": 1.28, "below_conduction_band_eV": 0.51}]}}}, "formation_energy_from_the_elements_in_mid_gap": {"about": "The guest comes from its element at 0 K, and any atom that it replaces returns to its own, so no compound limits their chemical potentials. The Fermi level is in the middle of HSE06's gap, and each method has its own lowest charge there. The elements have r²SCAN's structures and magnetic orders in each method, but for weak moments and moves worth under 0.05 eV, and any change that r²SCAN found in a larger supercell is added in each. Unless it's noted otherwise, the r²SCAN and rev-vdW-DF2 values are VASP's, shifted by our DFT code's difference from it on single points in r²SCAN. The HSE06 value comes from the same code and supercells as its levels, with no dispersion forces. The rev-vdW-DF2 value comes from single points in VASP on r²SCAN's structures and spins, at each charge within 0.5 eV of the lowest in r²SCAN. HSE06's and rev-vdW-DF2's formation energies haven't been checked against measurements. The charge in mid-gap is +1 in r²SCAN, +1 in HSE06, 0 in rev-vdW-DF2.", "r²SCAN": {"program": "VASP, shifted towards our DFT code", "charge": 1, "energy_eV": 6.45}, "HSE06": {"program": "our DFT code", "charge": 1, "energy_eV": 6.48, "by_charge_with_fermi_level_at_valence_band_top_eV": {"+1": 5.56, "0": 6.58, "−1": 7.88}}, "rev-vdW-DF2": {"program": "VASP, shifted towards our DFT code", "charge": 0, "energy_eV": 5.95}, "agreement": {"on_the_sign": "they agree", "spread_eV": 0.53, "spread_as_percent_of_the_mean_size": 8}}, "explaining_quantities": {"about": "These are for the first supercell, and the charges that came out stable, except those whose energy is only an estimate. Each functional relaxes from the last one's structure, and stops once it's predicted to gain under 8 meV more (16 in r²SCAN, after its first step), so distances may be a few hundredths of an Å off its own minimum, or still the last one's. One k-point can split bonds that should be equal, by as much as 6% for a soft centre in a narrow gap, and so a splitting of that size doesn't show a real distortion. A guest's move off its site may be false too. Orbitals are Kohn–Sham ones at the supercell's one k-point, which misses the band edges, and count from that functional's own valence-band top with no correction for the cell's charge, so they aren't transition levels. The nearest atoms needn't all be bonded.", "host_band_edges_on_r²SCAN's_structure_with_the_mean_potentials_aligned": {"r²SCAN": {"valence_band_top_eV": 0.0, "conduction_band_bottom_eV": 1.37}, "HSE06": {"valence_band_top_eV": -0.3, "conduction_band_bottom_eV": 1.52}}, "host_static_permittivity_in_r²SCAN_principal_values": [9.4, 9.4, 9.4], "r²SCAN": {"moments_and_shares": "within VASP's atomic spheres", "by_charge": {"+1": {"nearest_atoms_Å": {"B": [1.72, 2.66], "As": [2.1, 2.37]}, "largest_move_of_a_host_atom_Å": 0.77, "the_cell's_moment_μB": 0, "highest_filled_orbital": {"eV": -0.48, "percent_on_the_guest": 1}, "lowest_empty_orbital": {"eV": 1.74, "percent_on_the_guest": 7}}, "0": {"is_settled": false, "nearest_atoms_Å": {"B": [2.78], "As": [2.27, 2.47]}, "largest_move_of_a_host_atom_Å": 1.03, "the_cell's_moment_μB": 1, "moment_on_the_guest_μB": 0.05, "highest_filled_orbital": {"eV": -0.17, "percent_on_the_guest": 9}, "lowest_empty_orbital": {"eV": 0.4, "percent_on_the_guest": 8}}, "-1": {"nearest_atoms_Å": {"B": [1.79, 2.7], "As": [2.31, 2.41]}, "largest_move_of_a_host_atom_Å": 1.01, "the_cell's_moment_μB": 0, "highest_filled_orbital": {"eV": 0.14, "percent_on_the_guest": 8}, "lowest_empty_orbital": {"eV": 2.0, "percent_on_the_guest": 0}}}}, "HSE06": {"moments_and_shares": "Hirshfeld's and Voronoi's, in our DFT code", "by_charge": {"+1": {"nearest_atoms_Å": {"B": [1.72, 2.66], "As": [2.11, 2.38]}, "largest_move_of_a_host_atom_Å": 0.78, "the_cell's_moment_μB": 0, "highest_filled_orbital": {"eV": -0.55, "percent_on_the_guest": 1}, "lowest_empty_orbital": {"eV": 2.23, "percent_on_the_guest": 4}}, "0": {"nearest_atoms_Å": {"B": [2.78], "As": [2.28, 2.48]}, "largest_move_of_a_host_atom_Å": 1.03, "the_cell's_moment_μB": 1, "moment_on_the_guest_μB": 0.09, "highest_filled_orbital": {"eV": -0.13, "percent_on_the_guest": 8}, "lowest_empty_orbital": {"eV": 0.85, "percent_on_the_guest": 8}}, "-1": {"nearest_atoms_Å": {"B": [1.79, 2.7], "As": [2.32, 2.41]}, "largest_move_of_a_host_atom_Å": 1.01, "the_cell's_moment_μB": 0, "highest_filled_orbital": {"eV": 0.17, "percent_on_the_guest": 8}, "lowest_empty_orbital": {"eV": 2.49, "percent_on_the_guest": 0}}}}, "DD-RSH-CAM": {"moments_and_shares": "Hirshfeld's and Voronoi's, in our DFT code", "by_charge": {"+1": {"nearest_atoms_Å": {"B": [1.72, 2.65], "As": [2.11, 2.37]}, "largest_move_of_a_host_atom_Å": 0.78, "the_cell's_moment_μB": 0, "highest_filled_orbital": {"eV": -0.54, "percent_on_the_guest": 1}, "lowest_empty_orbital": {"eV": 2.23, "percent_on_the_guest": 4}}, "0": {"nearest_atoms_Å": {"B": [2.78], "As": [2.27, 2.47]}, "largest_move_of_a_host_atom_Å": 1.03, "the_cell's_moment_μB": 1, "moment_on_the_guest_μB": 0.09, "highest_filled_orbital": {"eV": -0.15, "percent_on_the_guest": 8}, "lowest_empty_orbital": {"eV": 0.87, "percent_on_the_guest": 8}}, "-1": {"nearest_atoms_Å": {"B": [1.79, 2.7], "As": [2.31, 2.41]}, "largest_move_of_a_host_atom_Å": 1.01, "the_cell's_moment_μB": 0, "highest_filled_orbital": {"eV": 0.13, "percent_on_the_guest": 7}, "lowest_empty_orbital": {"eV": 2.45, "percent_on_the_guest": 0}}}}}, "structure": {"host": {"relaxed_in": "r²SCAN", "relaxed_by": "our DFT code", "cell": {"a": 4.784}, "sites": [["B", "4a", 0, 0, 0], ["As", "4c", 0.25, 0.25, 0.25]], "starting_structure": "a measured one from the Crystallography Open Database"}, "defect_in_r²SCAN": {"supercell_vectors_Å": [[-7.177, 0.0, 7.177], [0.0, 7.177, 7.177], [-7.177, 7.177, 0.0]], "the_16_nearest_atoms_from_the_guest_by_charge_Å": {"+1": [["B", -0.56, -0.58, -1.52], ["As", 1.48, 1.46, 0.28], ["As", -1.66, -1.69, -0.04], ["B", -0.14, 2.32, 1.28], ["B", 2.34, -0.17, 1.28], ["As", -1.38, 0.97, 2.34], ["B", -2.63, -0.26, 1.17], ["As", 0.99, -1.4, 2.34], ["B", -0.24, -2.66, 1.17], ["As", -1.46, 0.95, -2.46], ["As", 0.97, -1.48, -2.46], ["B", 2.24, 2.21, -1.35], ["B", -2.58, 2.14, -1.18], ["B", -0.2, -0.22, 3.56], ["B", 2.16, -2.61, -1.18], ["As", -1.37, 3.36, -0.02]], "0, not settled": [["B", -0.43, -0.48, -1.68], ["As", 1.62, 1.57, 0.25], ["As", -1.7, -1.75, 0.42], ["B", -2.41, -0.04, 1.38], ["B", 0.12, 2.48, 1.32], ["B", -1.65, -1.69, -1.54], ["B", 0.01, -2.46, 1.37], ["B", 2.52, 0.07, 1.31], ["As", -1.16, 1.24, -2.43], ["As", -1.11, 1.21, 2.47], ["As", 1.29, -1.2, -2.42], ["As", 1.26, -1.15, 2.46], ["B", -2.28, 2.38, -1.09], ["B", 2.43, -2.33, -1.09], ["B", 0.09, 0.04, 3.69], ["As", -3.49, 1.2, 0.11]], "-1": [["B", -0.37, -0.44, -1.69], ["As", 1.67, 1.59, 0.09], ["As", -1.65, -1.72, 0.4], ["B", -2.35, 0.0, 1.34], ["B", 0.08, -2.42, 1.33], ["B", -1.58, -1.65, -1.57], ["B", 0.22, 2.52, 1.24], ["B", 2.58, 0.14, 1.23], ["As", -1.03, 1.27, 2.4], ["As", 1.34, -1.1, 2.39], ["As", -1.09, 1.27, -2.47], ["As", 1.35, -1.15, -2.45], ["B", -2.21, 2.42, -1.15], ["B", 2.5, -2.29, -1.15], ["B", 0.16, 0.09, 3.62], ["As", -3.42, 1.24, 0.06]]}}}, "notes": {"on all the methods": ["Charges from +1 to −1 were calculated, in a supercell of 54 atoms whose images lie 10.1 Å apart. There, at one mean-value k-point, away from Γ, VASP relaxed 50 defect structures with PBEsol, and then, with r²SCAN, the best at each charge that the defect held. A relaxation stops, often at its first step in the second functional, once it is predicted to gain under 4 meV more in the first or 8 meV in the second (16 after its first step), and that gain is counted. One that runs out of steps may have up to 50 meV left. The size correction (after Kumagai and Oba) uses a static permittivity of 9.4. Of the structures in PBEsol, 36 began from random places, at charges of +1, 0 and −1. Where PBEsol left other forms near the best there, the lowest few were relaxed in r²SCAN too. Last, three in PBEsol began from the best structure of a nearby charge. That stage found no clearly lower state that is counted. Since the first supercell's size can decide between close structures, two more of them, at a charge of +1, were relaxed in r²SCAN in a larger one too. No clearly lower state came of that.", "Only its likeliest places and some random ones were calculated, so a lower one may have been missed.", "A guest that takes a host atom's site, and leaves that atom between the others, can count as this defect too, but the search often misses such forms. The values aren't compared with those of the two as separate defects, which may cost less.", "Only the nearest neighbours are listed, so longer bonds may be left out.", "Every value leaves out spin–orbit coupling, which in r²SCAN narrows the host's gap by 0.07 eV (5%).", "The host was relaxed with its symmetry kept. On a coarser k-mesh that both codes took, VASP's gap with the supercell's PAW files differs from our DFT code's in HSE06 by +0.004 eV (+0.2%), and in DD-RSH-CAM by +0.047 eV (+2.6%). The conduction-band bottom is set by our DFT code's gap, so depths below it from VASP's cells would change by as much against VASP's own.", "DD-RSH-CAM's share of exact exchange comes from the electronic permittivity in r²SCAN, and wasn't made self-consistent. Fitted to the screening in the random-phase approximation on r²SCAN's bands, its inverse range is 1.37 Å⁻¹.", "The search can still miss a lower structure. In 91 settled defects of a random sample, twelve further random starting structures at each charge that they held lowered the least energy at some Fermi level by over 0.1 eV in 11, in r²SCAN's first supercell. The median of those falls was 0.4 eV (17% of the gap), and the largest 1.9 eV. Counting unstable charges too, 27 of 424 states fell by over 0.1 eV. This record's values include no such further random structures.", "To scale any error here, 0.1 eV is 5.5% of this crystal's gap in HSE06. The tests and other runs of ours that the methods' notes cite mostly used earlier builds of the programs."], "on r²SCAN": ["Aligned by the mean electrostatic potential, HSE06's valence-band top lies 0.30 eV below r²SCAN's, and its conduction-band bottom 0.15 eV above r²SCAN's, whose gap is 1.37 eV with the supercell's settings. Unless it is said below, a deep level stays put while those edges move, so its depth changes by that edge's shift.", "With r²SCAN, VASP also relaxed the states that are stable or nearly so in a larger supercell, of 128 atoms whose images lie 13.5 Å apart, and corrected them likewise. That changed their energies by +0.26 eV at +1, +0.18 eV at 0 and +0.78 eV at −1. In that cell they and the perfect crystal were last relaxed with four k-points in place of one, which by itself changed their energies by up to 0.38 eV. The results include those changes, while the structures and the relaxation that follows a capture are the first cell's. Any other charge takes the change of the nearest one that was repeated. Counting from the valence-band top, the first cell alone gave (+1/−1) at 0.89 eV. Not all of that is settled. A still larger cell might move (0/−1) and the formation energy by up to as much again, either way.", "At a charge of −1, it has 1 B at 1.79 Å, and 2 B atoms have moved 0.9 to 1.0 Å off their sites, and two As have formed a bond of 2.48 Å. At a charge of 0, with one unpaired electron and 48% of the atoms' spin on two As, it has 1 B at 1.80 Å, and 2 B atoms have moved 0.9 to 1.0 Å off their sites, and two As have formed a bond of 2.45 Å. At a charge of +1, it has 1 B at 1.72 Å and 1 As at 2.10 Å, and one As atom has moved 0.8 Å away from it, and two As have formed a bond of 2.68 Å.", "These energies put the crystal 23 meV per atom above its competing phases of other formulas, which is within the functional's error, so it is taken as level with them, which narrows the chemical potentials' range or fixes them. From its element at 0 K, whatever else that would form, it costs 1.41 eV less.", "At a charge of −1 the defect can capture a hole from the valence-band top, which frees 1.34 eV. Its luminescence isn't settled, since its level (0/−1) turns on whether one of its orbitals moves with a band edge, which is in doubt, so these numbers are only for information. The atoms then move, by 1.5 amu^½ Å in mass-weighted distance, and give 0.15 eV to phonons, so the emission peaks at 1.19 eV. By the forces that set off that motion, the phonons' mean energy is 48 meV, and so the Huang–Rhys factor is 3.2. That makes the band 0.20 eV wide at half its height in the cold, and 0.24 eV at 300 K. The two states' parabolas cross 2.3 eV up, which is the classical barrier to capture without light. Any error in HSE06's gap passes into these energies.", "These numbers aren't settled, and are only for information. With the Fermi level at the valence-band top, the formation energy came out at 7.91 eV at a charge of 0. Counted from the valence-band top, the runs put the level (+1/0) at 0.97 eV and the level (0/−1) at 1.34 eV.", "Cl₂ is taken as no richer than at 1000 K and 1 bar, and all else is at 0 K.", "The energy at a charge of 0 and the levels beside it aren't settled, since they turn on whether one of its orbitals shifts with a band edge from r²SCAN to HSE06.", "The chemical potentials rest on energies at 0 K in r²SCAN, by our DFT code, of the elements, the host and any competing phases, each relaxed within its symmetry and searched for lower magnetic states in small cells. Those phases were picked from lists of known and predicted crystals by earlier calculations and learned potentials' estimates, so one may have been missed. Unmeasured cells that seem to be only the host with a little of the guest weren't counted.", "The potentials depend on a compound that is made of molecules, and is counted as a solid at 0 K. If it's a gas in a real growth, the defect's cost could differ by an eV or more.", "At a charge of −1 the larger supercell changed the energy by far more than is usual, so the two cells may have relaxed to different structures, and the energies and levels there are less sure."], "on HSE06": ["Our DFT code then relaxed the perfect cell and three of the defect's structures in HSE06, on the same lattice. The perfect cell's atoms hardly moved. The valence-band top is the perfect cell's highest level, moved by HSE06's step from its k-point to the true top, and the gap of 1.8 eV is HSE06's by our DFT code.", "At each structure's end our DFT code searched for a lower electronic state, with the net spin free. The atoms were held in that search, so it can miss a state that is lower only once they have moved. For the states that count it found none more than 0.03 eV lower.", "With r²SCAN, VASP also relaxed the states that are stable or nearly so in a larger supercell, of 128 atoms whose images lie 13.5 Å apart, and corrected them likewise. That changed their energies by +0.26 eV at +1, +0.18 eV at 0 and +0.78 eV at −1. In that cell they and the perfect crystal were last relaxed with four k-points in place of one, which by itself changed their energies by up to 0.38 eV. HSE06 wasn't run in that cell, and its energies at those charges are given the same changes. A still larger cell might move a level by up to as much again, either way. Any other charge takes the change of the nearest one that was repeated.", "As the Fermi level rises through the gap, the defect's charge goes from +1 to 0, then −1. (+1/0) lies 1.02 eV above the valence-band top and 0.81 eV below the conduction-band bottom. (0/−1) lies 1.29 eV above the valence-band top and 0.53 eV below the conduction-band bottom.", "Counting from the valence-band top, the study from r²SCAN's energies, in the same gap, has (+1/0) at 0.97 eV; (0/−1) at 1.34 eV. Not all of that study's levels are settled.", "At a charge of −1, it has 1 B at 1.79 Å, and 2 B atoms have moved 0.9 to 1.0 Å off their sites, and two As have formed a bond of 2.48 Å. At a charge of 0, with one unpaired electron and 44% of the atoms' spin on two As, it has 1 B at 1.80 Å, and 2 B atoms have moved 1.0 Å off their sites, and two As have formed a bond of 2.45 Å. At a charge of +1, it has 1 B at 1.72 Å, and one As atom has moved 0.8 Å away from it, and two As have formed a bond of 2.69 Å.", "The defect's own relaxation in HSE06 gained 0.01 eV at +1, 0.00 eV at 0 and 0.00 eV at −1.", "At a charge of −1 the defect can capture a hole from the valence-band top, which frees 1.29 eV. The atoms then move, by 1.6 amu^½ Å in mass-weighted distance, and give 0.19 eV to phonons, so the emission peaks at 1.11 eV. By the forces that set off that motion, the phonons' mean energy is 47 meV, and so the Huang–Rhys factor is 3.9. That makes the band 0.22 eV wide at half its height in the cold, and 0.26 eV at 300 K. The two states' parabolas cross 1.7 eV up, which is the classical barrier to capture without light. Any error in HSE06's gap passes into these energies. Stiff modes rule the phonons' mean energy, so the Huang–Rhys factor is a lower bound. This hybrid's light, as it's calculated here, wasn't checked against measurement.", "The search can miss holes that are trapped on separate anions, and the hybrid was given a further start for them only where its notes say so, on one choice of atoms. So a state with several holes may lie lower than any here, by some tenths of an eV or more, which would move or add levels on the valence band's side.", "At a charge of −1 the larger supercell changed the energy by far more than is usual, so the two cells may have relaxed to different structures, and the energies and levels there are less sure. The capture's numbers may then be far off, since its energy includes that change, and its relaxation is the first cell's."], "on DD-RSH-CAM": ["Our DFT code then relaxed the perfect cell and three of the defect's structures in DD-RSH-CAM, on the same lattice. The perfect cell's atoms hardly moved. The valence-band top is the perfect cell's highest level, moved by DD-RSH-CAM's step from its k-point to the true top, and the gap of 1.8 eV is DD-RSH-CAM's by our DFT code. DD-RSH-CAM's share of exact exchange falls from 100% at short range to 11% at long range, which is the inverse of the crystal's electronic permittivity, and is half way between at 0.3 Å.", "At each structure's end our DFT code searched for a lower electronic state, with the net spin free. The atoms were held in that search, so it can miss a state that is lower only once they have moved. For the states that count it found none more than 0.03 eV lower.", "With r²SCAN, VASP also relaxed the states that are stable or nearly so in a larger supercell, of 128 atoms whose images lie 13.5 Å apart, and corrected them likewise. That changed their energies by +0.26 eV at +1, +0.18 eV at 0 and +0.78 eV at −1. In that cell they and the perfect crystal were last relaxed with four k-points in place of one, which by itself changed their energies by up to 0.38 eV. DD-RSH-CAM wasn't run in that cell, and its energies at those charges are given the same changes. A still larger cell might move a level by up to as much again, either way. Any other charge takes the change of the nearest one that was repeated.", "As the Fermi level rises through the gap, the defect's charge goes from +1 to 0, then −1. (+1/0) lies 1.03 eV above the valence-band top and 0.76 eV below the conduction-band bottom. (0/−1) lies 1.28 eV above the valence-band top and 0.51 eV below the conduction-band bottom.", "Counting from the valence-band top, the study from r²SCAN's energies, in HSE06's gap of 1.8 eV, has (+1/0) at 0.97 eV; (0/−1) at 1.34 eV. That puts (+1/0) 0.86 eV and (0/−1) 0.49 eV below HSE06's conduction-band bottom. Not all of that study's levels are settled.", "At a charge of −1, it has 1 B at 1.79 Å, and 2 B atoms have moved 0.9 to 1.0 Å off their sites, and two As have formed a bond of 2.48 Å. At a charge of 0, with one unpaired electron and 43% of the atoms' spin on two As, it has 1 B at 1.80 Å, and 2 B atoms have moved 0.9 to 1.0 Å off their sites, and two As have formed a bond of 2.45 Å. At a charge of +1, it has 1 B at 1.72 Å, and one As atom has moved 0.8 Å away from it, and two As have formed a bond of 2.69 Å.", "The defect's own relaxation in DD-RSH-CAM gained 0.01 eV at +1, 0.00 eV at 0 and 0.00 eV at −1.", "At a charge of −1 the defect can capture a hole from the valence-band top, which frees 1.28 eV. Its luminescence isn't settled, since a carrier has a wide orbital, which in so small a cell gains too much by exchange with itself, so these numbers are only for information. The atoms then move, by 1.5 amu^½ Å in mass-weighted distance, and give 0.17 eV to phonons, so the emission peaks at 1.11 eV. By the forces that set off that motion, the phonons' mean energy is 47 meV, and so the Huang–Rhys factor is 3.7. That makes the band 0.21 eV wide at half its height in the cold, and 0.25 eV at 300 K. The two states' parabolas cross 1.8 eV up, which is the classical barrier to capture without light. Any error in DD-RSH-CAM's gap passes into these energies.", "At a charge of −1 the larger supercell changed the energy by far more than is usual, so the two cells may have relaxed to different structures, and the energies and levels there are less sure."]}, "run_times": ["HSE06 single point, with a search for lower states, in our DFT code, 2 runs (54 to 55 atoms): 182 to 194 s each on 8 vCPUs (Intel Xeon).", "HSE06 relaxation, with a search for lower states, in our DFT code, 4 runs (54 to 55 atoms): 96 to 273 s each on 8 vCPUs (Intel Xeon).", "HSE06 band edges of the host in our DFT code (2 atoms): 6 s on 16 vCPUs (AMD EPYC).", "DD-RSH-CAM single point, with a search for lower states, in our DFT code, 2 runs (54 to 55 atoms): 227 to 594 s each on 8 vCPUs (AMD EPYC, Intel Xeon).", "DD-RSH-CAM relaxation, with a search for lower states, in our DFT code, 4 runs (54 to 55 atoms): 100 to 495 s each on 8 vCPUs (Intel Xeon).", "DD-RSH-CAM band edges of the host in our DFT code (2 atoms): 10 s on 16 vCPUs (AMD EPYC).", "HSE06 single point of a reference in our DFT code (2 atoms): 5 s on 8 vCPUs (AMD EPYC).", "r²SCAN single point, with a search for lower states, in our DFT code, 4 runs (54 to 55 atoms): 35 to 49 s each on 8 vCPUs (AMD EPYC, Intel Xeon).", "r²SCAN single point of a reference in our DFT code (2 atoms): 3 s on 8 vCPUs (AMD EPYC)."]}